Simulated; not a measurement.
{"formula": "CaMg12", "space_group": "I4/mmm", "property": "plasma frequency and Fermi velocity", "method": {"name": "r²SCAN", "program": "The DFT code and BoltzTraP2 26.3.1", "known_error": "In our tests on 28 metals, its plasma frequencies missed the measured ones by 13% in the median and were mostly too high, most of all in the magnets Fe and FeSn, at 1.7 and 2.6 times the measured."}, "notes": ["BoltzTraP2 interpolated the bands from 1188 irreducible k-points. The sums over the Fermi surface are at 300 K, without spin–orbit coupling. The plasma frequency is Drude's, unscreened. All electrons are taken to have one mean free path λ, which isn't calculated. Correlations that make electrons heavier are left out."], "values": {"plasma_frequency_eV": 4.7, "rms_fermi_velocity_1e5_m_per_s": 7.22, "resistivity_times_mean_free_path_1e-16_ohm_m2": 17.2, "lowest_plasma_frequency_eV": 4.4, "highest_plasma_frequency_eV": 5.26, "resistivity_times_mean_free_path_along_best_axis_1e-16_ohm_m2": 14.9, "resistivity_times_mean_free_path_along_worst_axis_1e-16_ohm_m2": 18.6}, "structure": {"cell": {"a": 10.355, "c": 5.9}, "sites": [["Ca", "2a", 0, 0, 0], ["Mg", "8f", 0.25, 0.25, 0.25], ["Mg", "8i", 0.3531, 0, 0], ["Mg", "8j", 0.2853, 0.5, 0]], "relaxed_in": "r²SCAN", "starting_structure": "a calculated one, made by putting other elements into a structure from the Materials Project or the Crystallography Open Database and relaxing it with the learned potential PET-OMat"}, "ground_state": {"method": "r²SCAN", "program": "dft", "energy_above_hull_meV_per_atom": 14, "magnetic_order": "none"}, "notes_on_the_results": {"notes": ["The plasma frequency is 4.40 eV in the ab plane and 5.26 along c, with a root mean square of 4.70. On their own k-mesh, these sums have 0.40 states per eV and atom at the Fermi level.", "The resistivity times λ is 18.6 × 10⁻¹⁶ Ω m² in the ab plane and 14.9 along c, with a harmonic mean of 17.2."]}, "run_times": {"this_property": ["r²SCAN single point with band energies, 9 runs (13 atoms, 160 k-points): from 9 s (bands at 36 k-points) to 44 s (bands at 1,188 k-points) on 16 vCPUs (AMD EPYC), summing to 2.6 min.", "BoltzTraP2, band interpolation and Boltzmann transport, 5 runs (13 atoms, 8 bands): from 6 s (36 irreducible k-points) to 17 s (1,188 irreducible k-points) on 4 vCPUs (AMD EPYC), summing to 55 s.", "Together these used 45 vCPU-minutes."]}}